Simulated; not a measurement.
{"formula": "Tl3PaPu3Se8", "space_group": "R-3m", "property": "orbital make-up of the electronic states", "method": {"name": "r²SCAN+rVV10, with Löwdin's projections of the states", "program": "our DFT code", "known_error": "In our tests on 61 crystals, our DFT code and VASP agreed within 0.05 eV on a centre and 1 point on a share nine times in ten, but another choice of orbitals often changes a share by 10 to 60% of itself, and typically moves a centre by 0.1 eV, or by 0.3 for an early metal's d and 0.7 for a metal's p."}, "notes": ["Our DFT code projects the states on free atoms' orbitals, made orthogonal by Löwdin's method, and our own script averages over energy, so counts and shares are approximate.", "A shell's centre is the mean energy of the middle 80% of its filled states, over all its element's atoms, and its marks are the means around their 10% and 90% points. Its count includes its share of the bonds, so a formally empty shell has one too.", "Energies are from the valence-band top, and states are counted down to −12 eV, or −17 for Tl 6s, Tl 6p, Pa 6d, Pu 6d and Se 4p. A shell may have gaps between its marks, so its centre is a mean and needn't be a level. Weight in a distant band can pull a mark far out, and the centre too.", "In reality the 5f states of Pa and Pu are much changed by spin–orbit coupling and by correlation, which are left out, so their figures are only a rough guide.", "The shares of the highest filled and the lowest empty state are means over any states that are degenerate with them. Those within 0.3 eV can differ, since a flatter band nearby can outweigh that state.", "The rest of the states lies in shells that aren't named, such as most elements' outer s, or in no orbital, as between the atoms. Most metals' empty p shells aren't projected on, so their neighbours' counts and shares take in part of that weight.", "The d shells of Pa and Pu are wide enough to take in part of the neighbours' states, so their weight in the filled states can be too high.", "These states are calculated without spin–orbit coupling, which would split Se 4p and Tl 6p.", "The remaining notes are on the crystal's structure and ground state.", "Few compounds of Pa have been made, so a missing competing phase is likelier than usual.", "A partly filled 5f shell has several states in r²SCAN, and a calculation can end in one that is up to 0.1 eV per atom above the lowest, with another gap and another ranking of the magnetic orders.", "The ground state's moments on protactinium and plutonium are the spins alone, without the orbital moments that spin–orbit coupling brings. The real moments on protactinium and plutonium, and their order, may be quite different, or they may vanish.", "r²SCAN puts the filled 5f levels of protactinium and plutonium too high and the empty ones too low, so the real gap may be much wider than r²SCAN's.", "r²SCAN+rVV10 can choose the wrong magnetic order, or give one to a crystal that really has none."], "caution": "The crystal's structure or ground state is in some doubt; see the notes after the results.", "values": {"filled_shells": {"Tl 6s": {"electrons_per_atom": 1.9, "centre_eV": -5.25, "lower_mark_eV": -6.6, "upper_mark_eV": -2.0}, "Tl 6p": {"electrons_per_atom": 0.9, "centre_eV": null, "lower_mark_eV": null, "upper_mark_eV": -2.5}, "Pa 6d": {"electrons_per_atom": 2.4, "centre_eV": null, "lower_mark_eV": null, "upper_mark_eV": -2.3}, "Pa 5f": {"electrons_per_atom": 1.8, "centre_eV": -1.11, "lower_mark_eV": -3.0, "upper_mark_eV": 0.0}, "Pu 6d": {"electrons_per_atom": 2.0, "centre_eV": null, "lower_mark_eV": null, "upper_mark_eV": -2.3}, "Pu 5f": {"electrons_per_atom": 5.3, "centre_eV": -1.15, "lower_mark_eV": -2.4, "upper_mark_eV": -0.7}, "Se 4p": {"electrons_per_atom": 4.4, "centre_eV": -3.05, "lower_mark_eV": -4.5, "upper_mark_eV": -2.0}}, "shares_within_0.3_eV_of_the_valence_band_top_percent": {"Pa 5f": 83, "Pu 5f": 12, "Pu 6d": 2, "Se 4p": 1, "Tl 6p": 1, "the rest": 1}, "shares_within_0.3_eV_of_the_conduction_band_bottom_percent": {"Pu 5f": 83, "Pa 5f": 6, "Se 4p": 4, "Pu 6d": 3, "Tl 6p": 2, "the rest": 1}, "shares_of_the_highest_filled_state_percent": {"Pa 5f": 92, "Pu 5f": 6, "Se 4p": 1}, "shares_of_the_lowest_empty_state_percent": {"Pu 5f": 91, "Pu 6d": 4, "Pa 6d": 2, "Tl 6p": 1, "Se 4p": 1, "the rest": 1}}, "structure": {"cell": {"a": 8.479, "c": 22.878}, "sites": [["Tl", "9d", 0.5, 0, 0.5], ["Pa", "3a", 0, 0, 0], ["Pu", "9e", 0.5, 0, 0], ["Se", "6c", 0, 0, 0.2643], ["Se", "18h", 0.1626, 0.8374, 0.0687]], "relaxed_in": "r²SCAN+rVV10", "starting_structure": "a calculated one from the Alexandria database"}, "ground_state": {"method": "r²SCAN+rVV10", "program": "our DFT code", "energy_above_hull_meV_per_atom": 20, "magnetic_order": "antiferromagnetic"}, "notes_on_the_results": {"notes": ["Part of Tl 6p lies far down, among the s bands, which pull its lower mark down to −13.1 eV, and can pull its centre too, which comes out at −4.72 eV, so neither is given as a value.", "Part of Pa 6d lies far down, among the s bands, which pull its lower mark down to −13.2 eV, and can pull its centre too, which comes out at −4.66 eV, so neither is given as a value.", "Part of Pu 6d lies far down, among the s bands, which pull its lower mark down to −13.2 eV, and can pull its centre too, which comes out at −4.86 eV, so neither is given as a value.", "The remaining notes are on the crystal's structure and ground state.", "The ground state's band edges weren't searched for again with spin–orbit coupling, so its gap with that may be too wide."]}, "run_times": {"this_property": ["Our DFT code, r²SCAN+rVV10 single point with density of states (30 atoms, 4×4×4 k-mesh, 8×8×8 k-mesh for the density of states, spin-polarised): 12 min on 16 vCPUs (Intel Xeon)."]}}